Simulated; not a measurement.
{"formula": "C6H22CuN4O8", "space_group": "P-1", "property": "relaxed structure and formation energy", "method": {"name": "r²SCAN+rVV10", "program": "dft", "known_error": "On molecular and organic crystals with hydrogen in our tests, none with a Hubbard U, it put 14 formation energies 0.1 eV per atom below their measured enthalpies, and made volumes 5% too small, on average. Its competing phases and elements may have used any of our builds. Put on one zero, their energies agreed within 0.13 meV per atom in nine of ten, but about one magnetic run in fifty ended in another state."}, "notes": ["The hull is built from a list of measured and predicted phases of these elements, in the same method. Most of those were relaxed by a learned potential and then loosely by DFT, which in a few left the potential's cell as it was.", "In our tests the cohesive energies of 22 transition metals missed by 0.4 eV per atom on average, and a compound carries its elements' errors in proportion.", "The formation energy leaves out zero-point energy, which matters with so much hydrogen, and in our tests those of compounds rich in N–H bonds lay 0.06 to 0.19 eV per atom below their measured enthalpies.", "The cohesive energy is relative to free atoms, and not to free molecules.", "An organic compound can lie far above the hull and still keep, since its bonds change only over high barriers.", "The groups are judged by their atoms' distances, and leave out bonds to metals.", "A label such as N1 counts that element's sites, in the structure's order.", "The formation energy is relative to N₂ molecules, H₂ molecules, fcc Cu, graphite and O₂ molecules.", "Our list of phases has no other structure of this formula, so none was compared.", "Without a U, the gap in r²SCAN+rVV10 of a compound with moments on an open d shell can be several times too narrow.", "r²SCAN+rVV10 can choose the wrong magnetic order, or give one to a crystal that really has none."], "caution": "Some of these results are doubtful; see the notes after them.", "structure": {"cell": {"a": 6.385, "b": 7.252, "c": 7.682, "alpha": 111.48, "beta": 94, "gamma": 108.54}, "sites": [["N", "2i", 0.1351, 0.8785, 0.1572], ["N", "2i", 0.2838, 0.1125, 0.9132], ["H", "2i", 0.0129, 0.7194, 0.3368], ["H", "2i", 0.136, 0.9904, 0.6255], ["H", "2i", 0.1309, 0.4119, 0.906], ["H", "2i", 0.192, 0.329, 0.3953], ["H", "2i", 0.2097, 0.4577, 0.2698], ["H", "2i", 0.2308, 0.7945, 0.0949], ["H", "2i", 0.2393, 1.0052, 0.2783], ["H", "2i", 0.1856, 0.6648, 0.7021], ["H", "2i", 0.3536, -0.0022, 0.8753], ["H", "2i", 0.4007, 0.2494, 0.0168], ["H", "2i", 0.4161, 0.693, 0.6345], ["Cu", "1a", 0, 0, 0], ["C", "2i", 0.0491, 0.2563, 0.7862], ["C", "2i", 0.2199, 0.1474, 0.7442], ["C", "2i", 0.4202, 0.273, 0.6832], ["O", "2i", 0.1001, 0.3491, 0.3018], ["O", "2i", 0.3491, 0.7147, 0.7476], ["O", "2i", 0.3841, 0.2584, 0.5139], ["O", "2i", 0.3964, 0.6206, 0.1975]], "relaxed_in": "r²SCAN+rVV10", "before_relaxation": {"source": "a measured one from the Crystallography Open Database", "space_group": "P-1", "cell": {"a": 6.507, "b": 7.448, "c": 7.735, "alpha": 109.25, "beta": 95.11, "gamma": 109.52}, "sites": [["N", "2i", 0.1296, 0.885, 0.1651], ["N", "2i", 0.283, 0.1141, 0.9177], ["H", "2i", 0.005, 0.74, 0.336], ["H", "2i", 0.14, 0.998, 0.631], ["H", "2i", 0.142, 0.397, 0.906], ["H", "2i", 0.177, 0.334, 0.373], ["H", "2i", 0.185, 0.429, 0.27], ["H", "2i", 0.199, 0.813, 0.11], ["H", "2i", 0.205, 0.971, 0.258], ["H", "2i", 0.224, 0.679, 0.712], ["H", "2i", 0.326, 0.023, 0.875], ["H", "2i", 0.368, 0.214, 0.003], ["H", "2i", 0.401, 0.715, 0.649], ["Cu", "1a", 0, 0, 0], ["C", "2i", 0.0559, 0.2483, 0.779], ["C", "2i", 0.2234, 0.1474, 0.746], ["C", "2i", 0.4239, 0.2736, 0.6886], ["O", "2i", 0.102, 0.3411, 0.2924], ["O", "2i", 0.3525, 0.7302, 0.7401], ["O", "2i", 0.3838, 0.2611, 0.5221], ["O", "2i", 0.3915, 0.6307, 0.1976]]}}, "values": {"formation_energy_eV_per_atom": -0.642, "energy_above_hull_meV_per_atom": 83, "cohesive_energy_eV_per_atom": 4.15, "band_gap_eV": 1.81, "gap_is_direct": false, "least_direct_gap_eV": 2.32, "density_g_per_cm3": 1.85, "volume_Å3_per_atom": 7.48, "magnetic_order": "ferromagnetic", "kind_of_order_is_decided_in_this_method": false, "net_moment_μB_per_formula_unit": 1.0, "covalent_groups_of_non_metals_per_formula_unit": {"C3H7N2O2": 2, "H2O": 4}, "dimensions_of_bonding": 0, "is_polar": false, "nearest_neighbours_Å": {"H–O": 0.98, "N–H": 1.02, "H–C": 1.09, "C–O": 1.25, "N–Cu": 2.01}, "neighbours": {"N1 and N2": "2 H at 1.02 to 1.03 Å (107 to 108° apart), 1 C at 1.47 to 1.48 Å and 1 Cu at 2.01 to 2.02 Å (C–N–Cu 108 to 109°)", "H1, H2 and H3": "1 C at 1.09 Å", "H4, H8 and H11": "1 O at 0.98 Å, facing 1 O at 1.78 to 1.81 Å (O–H···O 159 to 165°)", "H5": "1 O at 0.99 Å, facing 1 O at 1.67 Å (O–H···O 174°)", "H6 and H10": "1 N at 1.02 Å, facing 1 O at 2.19 to 2.21 Å (N–H···O 129 to 130°)", "H7 and H9": "1 N at 1.03 Å, facing 1 O at 1.91 to 1.94 Å (N–H···O 155 to 169°)", "Cu": "4 N (2 at 2.01 and 2 at 2.02 Å) and 2 O at 2.58 Å", "C1": "2 H at 1.09 Å (108° apart), 1 N at 1.48 Å and 1 C at 1.53 Å (N–C–C 107°)", "C2": "1 H at 1.09 Å, 1 N at 1.47 Å and 2 C at 1.53 Å", "C3": "2 O at 1.25 and 1.26 Å (126° apart) and 1 C at 1.53 Å", "O1": "2 H at 0.98 and 0.99 Å (104° apart) and 1 Cu at 2.58 Å", "O2": "2 H at 0.98 Å (107° apart)", "O3 and O4": "1 C at 1.25 to 1.26 Å"}, "shortest_distances_of_other_pairs_Å": {"Cu–C": 2.82}, "lowest_mixture_of_other_formulas": [{"formula": "(NH4)2CO3·H2O", "space_group": "Pnma", "share_of_atoms": 0.622, "formation_energy_eV_per_atom": -0.855, "structure_is_from": "OQMD"}, {"formula": "NH3·H2O", "space_group": "Pbca", "share_of_atoms": 0.171, "formation_energy_eV_per_atom": -0.675}, {"formula": "C", "share_of_atoms": 0.11}, {"formula": "H2O", "space_group": "R-3", "share_of_atoms": 0.073, "formation_energy_eV_per_atom": -1.067, "structure_is_from": "the Materials Project"}, {"formula": "Cu", "share_of_atoms": 0.024}], "energy_above_that_mixture_meV_per_atom": 83}, "measured": ["Measured at 180 K: a = 6.507 Å, b = 7.448 Å, c = 7.735 Å, α = 109.25°, β = 95.11° and γ = 109.52° (Chapman et al., Acta Crystallographica C, 2000; COD 2011564). The relaxed volume is 5.6% smaller. In the measured cell, the relaxed fractional coordinates put every atom but H within 0.15 Å of its measured place, and every H within 0.30 Å. A measured place of H is often rough, above all where it was found with X-rays, which hardly see H and put it too near the atom that it is bonded to.", "Measured: volume 7.93 Å³/atom (180 K, diffraction)."], "notes_on_the_results": {"notes": ["DFT reaches this structure both by itself and after a learned potential has taken the relaxation's first steps. No distortion of lower symmetry was looked for, except any that an order of spins or orbitals brings, so the crystal may be unstable against one.", "The lowest orders that were compared lie within 1 meV per magnetic atom of each other, so in this method the crystal would order only below about 10 K, if at all, unless other pairs of spins couple more strongly.", "Its volume ends 6% smaller than in the measured structure from which it began. The calculation leaves out thermal and zero-point expansion.", "The strongest bonds, judged by their lengths, form separate CuC₆O₄N₄H₁₄ and H₂O groups, and the shortest contact between those is H–O at 1.67 Å. Between atoms other than H it is Cu–O at 2.58 Å.", "The relaxed crystal is itself among the listed phases, and the Materials Project or the COD lists a sample in its space group.", "The magnetic order is undecided, since the lowest states are too close to rank with confidence.", "The band gap runs from the top of the valence bands at the zone-boundary point k = (0.5, 0, 0) in the majority spin to the bottom of the conduction bands at the zone-boundary point k = (0.5, 0, −0.5) in the other. The least direct gap within one spin lies at the zone-boundary point k = (0.5, 0, −0.5). Here k is in the reciprocal axes of the conventional cell."]}, "run_times": {"relaxation_and_ground_state": ["The learned potential PET-MAD, first guess at the structure, which DFT may not use (41 atoms): 20 s on 4 vCPUs (Intel Xeon).", "r²SCAN+rVV10 single point, 15 runs: from 5 s (41 atoms, 3×3×3 k-mesh, light settings) to 12 s (82 atoms, 12 k-points, spin-polarised, light settings) on 16 vCPUs (AMD EPYC), summing to 2.1 min.", "r²SCAN+rVV10 relaxation, 5 runs (spin-polarised): from 17 s (41 atoms, 3×3×3 k-mesh, 8 steps) to 56 s (82 atoms, 80 k-points, 2 steps) on 16 vCPUs (AMD EPYC), summing to 2.5 min.", "r²SCAN+rVV10 single point with band energies, 2 runs (41 atoms, 160 k-points, spin-polarised): 29 s (bands at 157 k-points) and 37 s (bands at 59 k-points) on 16 vCPUs (AMD EPYC).", "Together these used 93 vCPU-minutes."]}}